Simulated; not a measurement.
{"formula": "ScCo6P4", "space_group": "P-6m2", "property": "magnetic ground state among collinear orders", "method": {"name": "r²SCAN", "program": "dft", "known_error": "On metals of V to Ni other than oxides and halides in our tests, it told rightly whether a magnet has a net moment or is an antiferromagnet in 82 of 96, made strong magnets' net moments 14% too large on average, and gave moments to 13 of 22 that have no magnetic order. Its competing phases and elements may have used any of our builds. Put on one zero, their energies agreed within 0.13 meV per atom in nine of ten, but about one magnetic run in fifty ended in another state."}, "notes": ["The moments are spins alone, and a site's is that within a sphere whose radius is about 0.4 of its atom's shortest bond.", "A label such as Co2 counts that element's sites, in the structure's order.", "r²SCAN puts the magnetic metals Cr, Fe and Co too low in energy beside many of their compounds, so one that has been made can seem unstable, most of all where that element is among its competing phases.", "Plain r²SCAN's moments in the antiferromagnetic metals that we tested were about right where the measured ones are large, but 1 to 2 μB too high where those are about 2 μB or less. Plain r²SCAN also gives moments, small or large, to many metals that have no magnetic order."], "caution": "Some of these results are doubtful; see the notes after them.", "structure": {"cell": {"a": 6.461, "c": 3.435}, "sites": [["Sc", "1a", 0, 0, 0], ["Co", "3j", 0.534, 0.466, 0], ["Co", "3k", 0.2003, 0.7997, 0.5], ["P", "1c", "1/3", "2/3", 0], ["P", "3k", 0.8135, 0.1865, 0.5]], "relaxed_in": "r²SCAN", "starting_structure": "a calculated one, made by putting other elements into a structure from the Materials Project or the Crystallography Open Database and relaxing it with the learned potential PET-OMat"}, "values": {"magnetic_order": "antiferromagnetic", "kind_of_order_is_decided_in_this_method": true, "net_moment_μB_per_formula_unit": 0.0, "site_moments_μB": {"Co2": [0.75, -0.75]}, "list_of_orders": [{"order": "the ground state's order (spins opposed in none of the Co2–Co2 pairs at 2.58 Å and all at 3.44 Å)", "energy_meV_per_magnetic_atom": -13.3}, {"order": "spins opposed in 2/3 of the Co1–Co1 pairs at 2.57 Å, none of the Co2–Co2 pairs at 2.58 Å and none at 3.44 Å (0.6 μB on Co)", "energy_meV_per_magnetic_atom": -9.0}, {"order": "parallel spins (0.6 μB on Co)", "energy_meV_per_magnetic_atom": 0}, {"order": "spins opposed in all of the Co1–Co1 pairs at 2.57 Å, 2/3 of the Co2–Co2 pairs at 2.58 Å and none at 3.44 Å", "energy_meV_per_magnetic_atom": 43}]}, "ground_state": {"method": "r²SCAN", "program": "dft", "energy_above_hull_meV_per_atom": 22}, "notes_on_the_results": {"notes": ["By their coarse meshes of k-points, the list's energies can be several meV off.", "Spins are parallel out to 2.58 Å, and opposed in all of the Co2–Co2 pairs at 3.44 Å and in none at 3.88 Å. The spins form alternating (001) layers, 3.4 Å apart.", "This is the lowest state found from 16 collinear starts. The list's distances and energies, per magnetic atom, are from rougher runs with fewer k-points, on the structure relaxed from parallel spins. With the full k-points, and relaxed only where that promised a gain, this state lies 14.1 meV per magnetic atom below parallel spins. Relaxing this order promised next to no gain, so its structure is the one to which the parallel start relaxed. The list leaves out further states, from +43 up. The atoms that count as magnetic here are half of the Co.", "The ground state's bands, in r²SCAN, touch or overlap only slightly, and that functional can close a real gap."]}}